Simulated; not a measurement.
{"series": "Capture at the levels of C_i in β-Ga₂O₃", "what_changes": "the charge", "about": "These values are gathered from the members' own records, and the series may have further members that aren't given here. A pair of members is compared in the methods that have both. The methods disagree on it if two put it in opposite orders, each by more than any stated margin, and it's otherwise too close to tell if one is within that margin. Signs are counted likewise. A percentage is null where the mean size is within the margin. Agreement between methods doesn't show that they're right.", "quantities": [{"quantity": "the level above the valence band, in eV", "methods_and_checks": ["DFT, in supercells of 120 to 224 sites, with the screened hybrid HSE06, r²SCAN with 1/ε∞ of exact exchange (DD-r²SCAN), the middle-range hybrid HISS and plain r²SCAN. Each has its own band edges and its own curves, along the line between the two charges' minima. A small v is a vacancy. HSE06's levels passed their lab check, missing 55 measured ones, mostly in Si, Ge and GaN, by 0.13 eV on average (10% of the gap), while HISS's and r²SCAN's failed it. HSE06's differences within a host missed by 0.14 eV, nearly their own mean size, its only three in oxides were about 0.4 eV too shallow, and no gate oxide or silicon nitride was checked."], "members": [{"member": "(+4/+3)", "note": "+3 is never the stable charge.", "HSE06": 2.72, "DD-r²SCAN": 3.34, "HISS": 3.38, "r²SCAN": 1.73}, {"member": "(+2/+1)", "note": "+1 is never the stable charge.", "HSE06": 3.77, "DD-r²SCAN": 4.4, "HISS": 4.4, "r²SCAN": 2.8}, {"member": "(0/-1)", "note": "Its own record has further notes.", "HSE06": 3.64, "DD-r²SCAN": 4.37, "HISS": 4.42, "r²SCAN": 2.67}, {"member": "(-1/-2)", "HSE06": 3.76, "DD-r²SCAN": 4.54, "HISS": 4.41, "r²SCAN": 2.95}], "agreement": {"margin": 0.03, "all methods": {"on_each_member's_sign": {"agree": 4, "disagree": 0}, "on_each_pair's_order": {"agree": 3, "disagree": 0, "too_close_to_tell": 3}}, "DD-r²SCAN against HSE06": {"on_each_member's_sign": {"agree": 4, "disagree": 0}, "on_each_pair's_order": {"agree": 4, "disagree": 0}, "mean_difference": 0.69, "mean_absolute_difference_as_percent_of_the_mean_size": 19.9, "mean_absolute_difference_in_changes_between_members_as_percent_of_their_mean_size": 17.7}, "HISS against HSE06": {"on_each_member's_sign": {"agree": 4, "disagree": 0}, "on_each_pair's_order": {"agree": 3, "disagree": 0, "too_close_to_tell": 3}, "mean_absolute_difference_as_percent_of_the_mean_size": 19.6, "mean_absolute_difference_in_changes_between_members_as_percent_of_their_mean_size": 14.1}, "r²SCAN against HSE06": {"on_each_member's_sign": {"agree": 4, "disagree": 0}, "on_each_pair's_order": {"agree": 5, "disagree": 0}, "mean_difference": -0.935, "mean_absolute_difference_as_percent_of_the_mean_size": 26.9, "mean_absolute_difference_in_changes_between_members_as_percent_of_their_mean_size": 16.5}}}, {"quantity": "the mean of the two charges' relaxation energies, in eV", "methods_and_checks": ["DFT, in supercells of 120 to 224 sites, with the screened hybrid HSE06, r²SCAN with 1/ε∞ of exact exchange (DD-r²SCAN), the middle-range hybrid HISS and plain r²SCAN. Each has its own band edges and its own curves, along the line between the two charges' minima. A small v is a vacancy. These missed their lab check: 20 in HSE06, mostly in GaN, were too large by 0.17 eV on average (53% of their mean), as an offset and not a factor, though changes within a host were good to 28%."], "members": [{"member": "(+4/+3)", "note": "+3 is never the stable charge. HSE06's, DD-r²SCAN's, HISS's and r²SCAN's rest on an extended curve.", "HSE06": 2.18, "DD-r²SCAN": 2.19, "HISS": 2.24, "r²SCAN": 1.97}, {"member": "(+2/+1)", "note": "+1 is never the stable charge. HSE06's, DD-r²SCAN's, HISS's and r²SCAN's rest on an extended curve.", "HSE06": 1.48, "DD-r²SCAN": 1.53, "HISS": 1.54, "r²SCAN": 1.3}, {"member": "(0/-1)", "note": "Its own record has further notes. HSE06's, DD-r²SCAN's, HISS's and r²SCAN's rest on an extended curve."}, {"member": "(-1/-2)", "HSE06": 1.22, "DD-r²SCAN": 1.31, "HISS": 1.37}]}, {"quantity": "the classical barrier to capturing an electron, in eV, where the level is in the gap and the curves give one under 2.5", "methods_and_checks": ["DFT, in supercells of 120 to 224 sites, with the screened hybrid HSE06, r²SCAN with 1/ε∞ of exact exchange (DD-r²SCAN), the middle-range hybrid HISS and plain r²SCAN. Each has its own band edges and its own curves, along the line between the two charges' minima. A small v is a vacancy. These missed their lab check: half of 16 in HSE06 were 0.12 to 2.3 eV where the measured activation energy is under 0.09, so a high one doesn't show that the real capture is slow."], "members": [{"member": "(+4/+3)", "note": "+3 is never the stable charge. HSE06's, DD-r²SCAN's, HISS's and r²SCAN's rest on an extended curve.", "HSE06": 0.05, "DD-r²SCAN": 0.01, "HISS": 0.0, "r²SCAN": 0.05}, {"member": "(+2/+1)", "note": "+1 is never the stable charge. HSE06's, DD-r²SCAN's, HISS's and r²SCAN's rest on an extended curve.", "DD-r²SCAN": 0.02, "HISS": 0.05}, {"member": "(0/-1)", "note": "Its own record has further notes.", "HSE06": 1.92, "DD-r²SCAN": 1.86, "HISS": 1.89, "r²SCAN": 1.92}, {"member": "(-1/-2)", "HSE06": 0.13, "DD-r²SCAN": 0.02, "HISS": 0.03, "r²SCAN": 0.25}]}, {"quantity": "the classical barrier to capturing a hole, in eV, where the level is in the gap and the curves give one under 2.5", "methods_and_checks": ["DFT, in supercells of 120 to 224 sites, with the screened hybrid HSE06, r²SCAN with 1/ε∞ of exact exchange (DD-r²SCAN), the middle-range hybrid HISS and plain r²SCAN. Each has its own band edges and its own curves, along the line between the two charges' minima. A small v is a vacancy. These missed their lab check: half of 16 in HSE06 were 0.12 to 2.3 eV where the measured activation energy is under 0.09, so a high one doesn't show that the real capture is slow."], "members": [{"member": "(+4/+3)", "note": "+3 is never the stable charge.", "HSE06": 0.03, "DD-r²SCAN": 0.12, "HISS": 0.11, "r²SCAN": 0.02}, {"member": "(+2/+1)", "note": "+1 is never the stable charge.", "DD-r²SCAN": 1.54, "HISS": 1.47, "r²SCAN": 0.4}, {"member": "(0/-1)", "note": "Its own record has further notes."}, {"member": "(-1/-2)", "note": "HSE06's and r²SCAN's rest on an extended curve."}]}]}